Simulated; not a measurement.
{"formula": "Li4Co3MnO8", "space_group": "P-1", "property": "magnetic ground state among collinear orders", "method": {"name": "r²SCAN+U (U = 2.3 eV on Co and 1.7 eV on Mn)", "program": "dft", "known_error": "On oxides and halides with a U in our tests, it told rightly whether a magnet has a net moment or is an antiferromagnet in 158 of 184, missed measured ordered moments by 0.3 μB on average, and gave an order to 10 of 11 that really have none. Its competing phases and elements may have used any of our builds. Put on one zero, their energies agreed within 0.13 meV per atom in nine of ten, but about one magnetic run in fifty ended in another state."}, "notes": ["The moments are spins alone, and a site's is that within a sphere whose radius is about 0.4 of its atom's shortest bond.", "A label such as O3 counts that element's sites, in the structure's order.", "In our tests on oxides, the gap in r²SCAN with a U missed measured ones by 0.5 eV on average, and was about as often too wide as too narrow."], "caution": "Some of these results are doubtful; see the notes after them.", "structure": {"cell": {"a": 2.849, "b": 4.904, "c": 9.588, "alpha": 79.77, "beta": 88.59, "gamma": 88.79}, "sites": [["Li", "2i", -0.0148, 0.2471, 0.2486], ["Li", "2i", 0.4819, 0.7493, 0.2432], ["Co", "1a", 0, 0, 0], ["Co", "1e", 0.5, 0.5, 0], ["Co", "1f", 0.5, 0, 0.5], ["Mn", "1g", 0, 0.5, 0.5], ["O", "2i", -0.0108, 0.6295, 0.1074], ["O", "2i", 0.0113, 0.8769, 0.3894], ["O", "2i", 0.4534, 0.3612, 0.3804], ["O", "2i", 0.5096, 0.8714, 0.8927]], "relaxed_in": "r²SCAN+U (U = 2.3 eV on Co and 1.7 eV on Mn)", "starting_structure": "a calculated one from the Materials Project"}, "values": {"magnetic_order": "antiferromagnetic", "kind_of_order_is_decided_in_this_method": true, "net_moment_μB_per_formula_unit": 0.0, "site_moments_μB": {"Mn": [3.28, -3.28], "O3": [0.06, -0.06]}, "list_of_orders": [{"order": "the ground state's order (spins opposed in all of the Mn–Mn pairs at 2.85 Å, all at 4.90 Å and all at 9.59 Å)", "energy_meV_per_magnetic_atom": -27}, {"order": "spins opposed in all of the Mn–Mn pairs at 2.85 Å, all at 4.90 Å and none at 9.59 Å", "energy_meV_per_magnetic_atom": -27}, {"order": "spins opposed in all of the Mn–Mn pairs at 2.85 Å, none at 4.90 Å and all at 9.59 Å", "energy_meV_per_magnetic_atom": -23}, {"order": "spins opposed in all of the Mn–Mn pairs at 2.85 Å, none at 4.90 Å and none at 9.59 Å", "energy_meV_per_magnetic_atom": -23}, {"order": "parallel spins", "energy_meV_per_magnetic_atom": 0}]}, "ground_state": {"method": "r²SCAN+U", "program": "dft", "energy_above_hull_meV_per_atom": 35}, "notes_on_the_results": {"notes": ["By their coarse meshes of k-points, the list's energies can be several meV off.", "Spins are opposed in all of the Mn–Mn pairs at 2.85 Å. The spins form alternating (111) layers, 2.5 Å apart.", "This is the lowest state found from 16 collinear starts. The list's distances and energies, per Mn, are from rougher runs with fewer k-points, on the structure relaxed from parallel spins. With the two compared states relaxed and with the full k-points, this state lies 28 meV per Mn below parallel spins. The list leaves out further states, from −12.4 up.", "The electrons with a U may settle in several states, and this is the lowest that a search found in this cell. A run that starts from free atoms' orbitals, with high parallel spins, ends instead in a metal. That lies 185 meV per atom above the lowest state that a search of the orbitals finds, with both on a starting guess that a learned potential had relaxed and DFT hadn't."]}}